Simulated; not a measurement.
{"formula": "Hf2ON2", "space_group": "P1", "property": "point defect", "of": {"defect": "Fe on Hf's site", "site": ["Hf", "1a", 0.5329, 0.755, 0.7152]}, "method": {"name": "HSE06 supercell at one k-point, with the atoms held where r²SCAN left them after a search in PBEsol, and corrected for its size", "program": "VASP 6.6.1, with our DFT code for the band gap and the permittivities, and pydefect 0.10.1 for the correction", "known_error": "Twelve levels of V to Ni in five semiconductors, none an oxide or halide, lay 0.2 eV too near the valence band on average and up to 0.75."}, "notes": ["Charges from +4 to −4 were calculated, in a supercell of 80 atoms whose images lie 10.0 Å apart. There, at one mean-value k-point, away from Γ, VASP relaxed 49 defect structures with PBEsol, and then, with r²SCAN, the best at each charge that the defect held. A relaxation stops, often at its first step in the second functional, once it is predicted to gain under 4 meV more in the first or 8 meV in the second, and that gain is counted. One that runs out of steps may have up to 50 meV left. The size correction (after Kumagai and Oba) uses a static permittivity of 23 to 25 by axis. Of three sites it is on the one that is lowest at a charge of −2, by 0.02 and 0.48 eV in PBEsol. Its other charges were started only there, and on another site its levels may differ. Of the 16 sites that Hf has, only three were calculated.", "VASP then ran HSE06 on six of the defect's structures and on the perfect cell, with the atoms held. Those are the states that were stable in r²SCAN or might become so, with any other spin that lay lowest in PBEsol but that neither of the two could hold, and the hybrid hasn't tested any other charge. The valence-band top is the perfect cell's highest level, moved by r²SCAN's step from its k-point to the true top, and the gap of 3.2 eV is HSE06's by our DFT code. These values leave out spin–orbit coupling, which hardly changes the ground state's gap.", "Where Fe has a partly filled d or f shell, its levels are less sure, since its structures and spins come from semilocal functionals, and a hybrid too can misplace such a shell.", "Only the nearest neighbours are listed, so longer bonds may be left out.", "The remaining notes are on the crystal's structure and ground state.", "The gap in r²SCAN is typically 20 to 30% too narrow, by our tests."], "caution": "Some of these results are doubtful; see the notes after them.", "structure": {"cell": {"a": 8.689, "b": 8.705, "c": 8.704, "alpha": 109.6, "beta": 109.45, "gamma": 109.24}, "sites": [["Hf", "1a", 0, 0, 0], ["Hf", "1a", 0.0036, 0.509, 0.5024], ["Hf", "1a", 0.0485, 0.2622, 0.7332], ["Hf", "1a", 0.2193, 0.4714, 0.1884], ["Hf", "1a", 0.2426, 0.21, 0.4716], ["Hf", "1a", 0.2614, 0.7278, 0.9696], ["Hf", "1a", 0.2842, 0.9717, 0.7633], ["Hf", "1a", 0.4716, 0.1842, 0.2251], ["Hf", "1a", 0.4976, 0.427, 0.9391], ["Hf", "1a", 0.5028, 0.9376, 0.4332], ["Hf", "1a", 0.5329, 0.755, 0.7152], ["Hf", "1a", 0.7135, 0.4679, 0.6879], ["Hf", "1a", 0.7543, 0.712, 0.4826], ["Hf", "1a", 0.7638, 0.2411, 0.983], ["Hf", "1a", 0.7929, 0.9817, 0.2628], ["Hf", "1a", 0.966, 0.6921, 0.2267], ["O", "1a", 0.2181, 0.737, 0.2147], ["O", "1a", 0.2675, 0.2728, 0.2509], ["O", "1a", 0.4764, 0.4942, 0.7071], ["O", "1a", 0.5198, 0.995, 0.7045], ["O", "1a", 0.7063, 0.6915, 0.2039], ["O", "1a", 0.7351, 0.9845, 0.0087], ["O", "1a", 0.7841, 0.9939, 0.5165], ["O", "1a", 0.9798, 0.4867, 0.7519], ["N", "1a", 0.0088, 0.2545, 0.4631], ["N", "1a", 0.023, 0.7732, 0.5079], ["N", "1a", 0.0232, 0.9498, 0.2317], ["N", "1a", 0.2067, 0.9504, 0.9643], ["N", "1a", 0.2442, 0.1803, 0.7019], ["N", "1a", 0.2885, 0.71, 0.7361], ["N", "1a", 0.2988, 0.4987, 0.9874], ["N", "1a", 0.4777, 0.6789, 0.4401], ["N", "1a", 0.4879, 0.1847, 0.4888], ["N", "1a", 0.5248, 0.9567, 0.2013], ["N", "1a", 0.5279, 0.2348, 0.0209], ["N", "1a", 0.7202, 0.4496, 0.4306], ["N", "1a", 0.7634, 0.4649, 0.9413], ["N", "1a", 0.7921, 0.7531, 0.7483], ["N", "1a", 0.9758, 0.2032, 0.9232], ["N", "1a", 0.9959, 0.4529, 0.2464]], "relaxed_in": "r²SCAN", "starting_structure": "a calculated one from the Materials Project"}, "values": {"host_band_gap_eV": 3.17, "stable_charges": [0, -1, -2], "transition_levels": [{"charges": "0/-1", "above_valence_band_eV": 0.48, "below_conduction_band_eV": 2.68}, {"charges": "-1/-2", "above_valence_band_eV": 1.89, "below_conduction_band_eV": 1.28}]}, "ground_state": {"method": "r²SCAN", "program": "our DFT code", "energy_above_hull_meV_per_atom": 0, "magnetic_order": "none"}, "notes_on_the_results": {"notes": ["As the Fermi level rises through the gap, the defect's charge goes from 0 to −1, then −2. (0/−1) lies 0.48 eV above the valence-band top and 2.68 eV below the conduction-band bottom. (−1/−2) lies 1.89 eV above the valence-band top and 1.28 eV below the conduction-band bottom. No positive state was found to be stable in the gap (though the crossing (+1/0) lies only 0.19 eV inside the valence band).", "Counting from the valence-band top, the study from r²SCAN's energies, in the same gap, has (+1/0) at 0.33 eV; (0/−1) at 0.92 eV; (−1/−2) at 2.09 eV.", "At a charge of −2, with four unpaired electrons and 93% of the atoms' spin on one Fe, it has 3 N at 1.99 to 2.32 Å and 1 O at 2.08 Å, where Hf had 3 N at 2.09 to 2.18 Å and 3 O at 2.13 to 2.21 Å (of which 2 O are now 2.46 to 3.03 Å away), and lies 0.5 Å off the site. At a charge of −1, with five unpaired electrons and 86% of the atoms' spin on one Fe, it has 3 N at 1.94 to 2.12 Å and 2 O at 2.10 to 2.26 Å, where Hf had 3 N at 2.09 to 2.18 Å and 3 O at 2.13 to 2.21 Å (of which 1 O is now 2.78 Å away), and lies 0.3 Å off the site. At a charge of 0, with four unpaired electrons and 88% of the atoms' spin on one Fe, it has 3 N at 1.85 to 1.99 Å and 2 O at 2.08 to 2.36 Å, where Hf had 3 N at 2.09 to 2.18 Å and 3 O at 2.13 to 2.21 Å (of which 1 O is now 2.67 Å away).", "In HSE06 some of the charge is in a band at a charge of +2, so that state is left out.", "At a charge of +1, HSE06 leaves a force of 0.8 eV/Å, net of any in the perfect cell, on an atom of a localised state that misses being stable by 0.19 eV, so that state might gain up to some tenths of an eV by relaxing.", "HSE06 often makes so wide a gap too narrow, by a few tenths of an eV or, in the widest, by over 2 eV, so levels may lie further from one edge or both than is given, and one just inside the true gap may be missed.", "Another form of this crystal is 2 meV per atom lower, so this one may be unstable to a distortion that this supercell can't hold."]}, "run_times": {"this_property": ["Our DFT code, r²SCAN single point (40 atoms, 3×3×3 k-mesh): 23 s on 16 vCPUs (AMD EPYC).", "Our DFT code, HSE06 single point with band energies (40 atoms, 3×3×3 k-mesh, bands at 1 k-point): 13 min on 32 vCPUs (Intel Xeon).", "Our DFT code, r²SCAN single point with band energies (40 atoms, 48 k-points, bands at 4 k-points): 51 s on 16 vCPUs (AMD EPYC).", "Our DFT code, r²SCAN DFPT Γ-point phonons, permittivity and Born charges with their ground state (40 atoms, 3×3×3 k-mesh, further k-points of its own for the field's response): 11 min on 16 vCPUs (AMD EPYC).", "pydefect, finite-size charge corrections, 59 runs: 2 to 3 s each on 4 vCPUs, summing to 2.2 min.", "Its runs, timed or not, include those on the perfect crystal, and the semilocal search for the defect's structures."]}}